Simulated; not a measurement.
{"formula": "HfFeAl4", "space_group": "Pmma", "property": "Bader charges", "method": {"name": "r²SCAN, with Bader's analysis of the density", "program": "our DFT code", "known_error": "In our tests on over 100 crystals, our DFT code's and VASP's mean charges of an element differed by 0.01 e in the median, and by about 0.3 e at most, in perchlorates, where our DFT code's match a calculation with all the electrons."}, "notes": ["Sites are numbered by element in the order of the structure's list, and are given only where an element's atoms differ by 0.05 e or more.", "A Bader charge is not an oxidation state: in a salt it's usually smaller, and in an alloy it also counts how the atoms share the space.", "Our own script averages the atoms' charges, and gives any maximum of the density on a bond between two like atoms of a non-metal or metalloid to those atoms.", "Electrons between the atoms, as in an electride, count as an atom's unless the density has a maximum there.", "The values leave out spin–orbit coupling.", "The remaining notes are on the crystal's structure and ground state.", "r²SCAN puts the magnetic metals Cr, Fe and Co too low in energy beside many of their compounds, so one that has been made can seem unstable, most of all where that element is among its competing phases.", "r²SCAN can give a metal moments that are too large, or that the real one lacks, and can choose the wrong order."], "structure": {"cell": {"a": 7.428, "b": 3.916, "c": 6.446}, "sites": [["Hf", "2e", 0.25, 0, 0.3882], ["Fe", "2e", 0.25, 0, 0.7891], ["Al", "2a", 0, 0, 0], ["Al", "2f", 0.25, 0.5, 0.0456], ["Al", "4j", 0.0652, 0.5, 0.6868]], "relaxed_in": "r²SCAN", "starting_structure": "a calculated one from the Alexandria database"}, "values": {"mean_charges_e": {"Hf": 1.27, "Fe": -4.59, "Al": 0.83}, "charges_of_unlike_sites_e": {"Al1": 1.32, "Al2": 0.55, "Al3": 0.72}, "mean_basin_volumes_Å3": {"Hf": 16.6, "Fe": 30.1, "Al": 11.8}}, "ground_state": {"method": "r²SCAN", "program": "our DFT code", "energy_above_hull_meV_per_atom": 141, "magnetic_order": "antiferromagnetic"}, "run_times": {"this_property": ["Our DFT code, r²SCAN single point with Bader charges (24 atoms, 240 k-points, spin-polarised): 87 s on 16 vCPUs (Intel Xeon)."]}}